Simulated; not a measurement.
{"formula": "K3Y3RhO8", "space_group": "R-3m", "property": "magnetic ground state among collinear orders", "method": {"name": "r²SCAN", "program": "dft", "known_error": "On insulators without a U in our tests, it told rightly whether a magnet has a net moment or is an antiferromagnet in 124 of 135, missed measured ordered moments by 0.4 μB on average, and gave an order to 9 of 22 that really have none. Its competing phases and elements may have used any of our builds. Put on one zero, their energies agreed within 0.13 meV per atom in nine of ten, but about one magnetic run in fifty ended in another state."}, "notes": ["The moments are spins alone, and a site's is that within a sphere whose radius is about 0.4 of its atom's shortest bond. That holds only a third to three quarters of a 4d or 5d ion's spin.", "A label such as O2 counts that element's sites, in the structure's order."], "caution": "Some of these results are doubtful; see the notes after them.", "structure": {"cell": {"a": 6.708, "c": 18.616}, "sites": [["K", "9d", 0.5, 0, 0.5], ["Y", "9e", 0.5, 0, 0], ["Rh", "3a", 0, 0, 0], ["O", "6c", 0, 0, 0.2723], ["O", "18h", 0.1525, 0.8475, 0.0582]], "relaxed_in": "r²SCAN", "starting_structure": "a calculated one from the Alexandria database"}, "values": {"magnetic_order": "antiferromagnetic", "kind_of_order_is_decided_in_this_method": false, "net_moment_μB_per_formula_unit": 0.0, "site_moments_μB": {"Rh": [0.59, -0.59], "O2": [0.07, -0.07, 0.02, -0.02]}, "list_of_orders": [{"order": "the ground state's order (spins opposed in 2/3 of the Rh–Rh pairs at 6.70 Å and 1/3 at 7.31 Å)", "energy_meV_per_magnetic_atom": -8.8}, {"order": "parallel spins", "energy_meV_per_magnetic_atom": 0}, {"order": "spins opposed in 2/3 of the Rh–Rh pairs at 6.70 Å and 2/3 at 7.31 Å", "energy_meV_per_magnetic_atom": 4.4}, {"order": "spins opposed in none of the Rh–Rh pairs at 6.70 Å and all at 7.31 Å", "energy_meV_per_magnetic_atom": 4.5}]}, "ground_state": {"method": "r²SCAN", "program": "dft", "energy_above_hull_meV_per_atom": 60}, "notes_on_the_results": {"notes": ["By their coarse meshes of k-points, the list's energies can be several meV off.", "The magnetic order is undecided, since the lowest states are too close to rank with confidence. One of them has a net moment of 1.0 μB per formula unit, and the values are for another. Spins are opposed in 2/3 of the Rh–Rh pairs at 6.71 Å and in 1/3 at 7.31 Å. The spins form alternating (101) layers, 5.5 Å apart. With its spins parallel, the net moment is 1.00 μB per formula unit, which counts the spin outside the spheres too.", "This is the lowest state found from seven collinear starts. The list's distances and energies, per Rh, are from rougher runs with fewer k-points, on the structure to which parallel spins first relaxed. With the two compared states relaxed and with the full k-points, this state lies 0.5 meV per Rh below parallel spins. The list leaves out the state without moments, which lies at +113.", "The starting structure's symmetry leaves electrons in a partly filled degenerate level, which this order's lower symmetry splits. Parallel spins weren't found with the same distortion, so the small difference between the two may hold more than a coupling of the spins.", "In its magnetic order, a distortion strains the crystal by up to 0.5% and shifts atoms by up to 0.05 Å, which is averaged out in the structure that is given. Before that averaging, Rh has 6 O (4 at 2.05 and 2 at 2.13 Å).", "Without a U, the gap in r²SCAN of a compound with moments on an open d shell can be several times too narrow.", "The ground state leaves out spin–orbit coupling, which is strong on Rh, and can change or remove the moments, and with them the order and any gap."]}}